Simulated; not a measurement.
{"formula": "K3Ca2HfO6", "space_group": "C2/m", "property": "magnetocrystalline anisotropy and orbital moments", "method": {"name": "r²SCAN with spin–orbit coupling, by second variation with a local stand-in for r²SCAN's exchange–correlation kernel in the spins' response", "program": "dft", "known_error": "On 20 ferromagnetic metals in our tests, given their measured structures and orders, it had the measured easy direction for 15 and the anisotropy constant within a factor of two for 10, but another order can reverse its sign."}, "notes": ["These values belong to the calculated collinear order, which may well not be the real one, and another order would have others.", "The finest k-mesh has 1,536 points, with 109 empty bands and a smearing of 0.1 eV.", "An element's sites are numbered as they come in the structure.", "The remaining notes are on the crystal's structure and ground state.", "r²SCAN can give a metal moments that are too large, or that the real one lacks, and can choose the wrong order."], "caution": "The crystal's structure or ground state is in some doubt; see the notes after the results.", "values": {"anisotropy_constant_MJ_per_m3": null}, "structure": {"cell": {"a": 5.916, "b": 10.241, "c": 6.426, "beta": 107.88}, "sites": [["K", "2a", 0, 0, 0], ["K", "4g", 0, 0.3298, 0], ["Ca", "4h", 0, 0.1666, 0.5], ["Hf", "2d", 0, 0.5, 0.5], ["O", "4i", 0.2623, 0, 0.688], ["O", "8j", 0.213, 0.3496, 0.6875]], "relaxed_in": "r²SCAN", "starting_structure": "a calculated one from the Alexandria database"}, "ground_state": {"method": "r²SCAN", "program": "dft", "energy_above_hull_meV_per_atom": 46, "magnetic_order": "ferromagnetic", "kind_of_order_is_decided_in_this_method": false}, "notes_on_the_results": {"notes": ["None of the figures below is given as a value, since it is an oxide or a halide that comes out as a metal, which is often false and then spoils the anisotropy.", "Spin–orbit coupling is added to the collinear state by second variation. In r²SCAN the spin moments within atomic spheres are O1 0.17, O2 0.16 μB. The net spin moment gives μ₀M = 0.06 T.", "The easiest direction comes out as b. Spins along [1 0 0.05] cost 0.0023 meV per magnetic atom more, and along [0.28 0 1], the hardest, 0.0397. The barrier between the first two is K = 0.0119 MJ/m³, to within about 0.0034 from the k-points and their smearing.", "Orbital moments within atomic spheres, in second variation, with the spins along b and then along [1 0 0.05], and positive where parallel to the atom's spin: Hf −0.002 and −0.002; O1 0.010 and 0.008; O2 0.008 and 0.009 μB.", "The remaining notes are on the crystal's structure and ground state.", "The magnetic order is undecided, since the lowest states are too close to rank with confidence.", "The ground state's Fermi level lies about 0.1 eV below a gap of about 4.9 eV, with 1 hole between them for every 12 atoms. The crystal's carriers and moments are those of holes in its anions' p bands. A functional without exact exchange spreads such holes too far, and so can a hybrid on the same symmetric structure. A real crystal would probably trap them, on single anions or in bonds between two, and not be a magnetic metal."]}, "run_times": {"this_property": ["r²SCAN single point with force-theorem magnetic anisotropy, 2 runs (12 atoms, 192 k-points, spin-polarised): 70 s and 4.1 min (1,536-point k-mesh for the non-self-consistent bands) on 16 vCPUs (Intel Xeon).", "pymatgen, Ewald sums of magnetic dipoles: 1 s on 4 vCPUs (Intel Xeon).", "Together these used 85 vCPU-minutes."]}}